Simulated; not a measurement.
{"material": "amorphous SiO₂/largely crystalline HfO₂ with an oxide layer of 75% Ba and 25% Rb", "family": "dipole layers between amorphous silica and largely crystalline hafnia", "design": {"dopant": "Ba", "codopant": "Rb", "share": 25}, "added_cations_1e14_per_cm2": {"Ba": 5.44, "Rb": 1.81}, "method": "Learned potentials made this structure. NEP89 quenched the two films, and PET-MAD relaxed them, and then, with every mass set to 25 u, melted the middle of the stack at 5000 K, held it at 3200 K for 4.5 ps, cooled it to 1400 K in 9 ps and then to 100 K, and relaxed it. r²SCAN at 500 eV (PAW, Γ point, dipole correction) then relaxed it for up to 12 steps, towards 0.12 eV/Å. Atoms tagged 0 stayed where the potentials put them, and those tagged 2 moved as one body. The undoped stacks' and crystalline oxides' values were calculated beforehand in the DFT code, with the same PAW files. A threshold shift is the vacuum step of a blank, which is the same stack with a layer of HfO₂, less this stack's.", "check_against_measurements": "This method missed its check: for six elements, differences between mean shifts were 0.32 V off, where 0.25 was allowed and predicting no change gives 0.44. That supports a large change's direction, and not its size. The other quantities are unchecked. No measured shift was compared for Ba. No measured shift was compared for Rb.", "limits": "There is no silicon channel, gate metal or fixed charge, and the layer was put at the interface by hand. The potentials have no explicit long-range electrostatics. PET-MAD's energies favour large dipoles more than r²SCAN's do, so it probably exaggerates differences between layers. The slab's free faces can set its gap. The melt's height is fixed by an assumed volume for each oxide, which the added thickness mostly repeats.", "note": "This is one small glass. Its step scatters from glass to glass by 0.6 to 1.2 V, depending on the layer, so only the mean of many is a prediction. A state's shares are as the DFT code divides it among the atoms, and another division would give other shares.", "zero_of_the_shifts": "The blank only adds HfO₂ to HfO₂, which should shift nothing, yet its vacuum step lies 0.26 ± 0.05 V from that of the stack with no layer, for an unknown cause. So the zero of these shifts is unsure by about that much, and those from the blank were mostly more negative than the measured ones.", "threshold_shift_of_all_cells_V": {"mean": -1.419, "standard_error": 0.091, "cells": 123, "mean_from_the_stack_with_no_layer": -1.155}, "r2SCAN": {"vacuum_step_hafnia_less_silica_eV": 1.441, "slab_gap_eV": 2.39, "highest_filled_state_shares": {"Si": 0.0, "O": 0.93, "Hf": 0.04, "Ba": 0.03, "Rb": 0.0}, "lowest_empty_state_shares": {"Si": 0.25, "O": 0.7, "Hf": 0.0, "Ba": 0.01, "Rb": 0.05}, "threshold_shift_V": -3.042, "largest_force_left_eV_per_angstrom": 0.029, "dopants": {"Ba": {"effective_coordination_number": 4.72, "oxygen_bond_angstrom": 2.666, "share_of_its_oxygens_on_Si": 0.25, "share_of_its_oxygens_on_Hf": 0.75}, "Rb": {"effective_coordination_number": 5.91, "oxygen_bond_angstrom": 2.874, "share_of_its_oxygens_on_Si": 0.93, "share_of_its_oxygens_on_Hf": 0.21}}, "Si_O_Si_bridges": 45, "oxygens_on_one_Si": 6, "O_O_bonds": 0}, "structure_from_the_learned_potentials": {"cell_angstrom": [10.5, 10.5, 30.0], "elements": "Si Si Si Si O Si O O O O O O O O Si O Si O O O O Si Si O Si O Si Si O Si O Si O O Si O O Si Si O Si O O O Si O Si O O O O O O O O Si O O O Si O O O O O O Si O O O Si O O O O Hf Hf Hf O O Hf O Hf O Hf O O Hf O O Hf Hf O O Hf Hf O O Hf Hf O O O O Hf O O Hf O Hf O O Hf O O O O O O O Hf O O O O Hf Hf O O O O O Hf Hf O O O O O O O O Hf Hf Ba O O O O Rb Ba Ba O O Ba Rb O Ba Ba", "tags": "101101010100101010011001100100000010100100011100110111110010110101011110122222222111122111122121111111221112212121212212111211212211122212122222111111111111111", "positions_angstrom": [[6.308, 6.689, 12.419], [0.029, 0.477, 6.488], [3.982, 0.281, 11.942], [1.492, 0.946, 10.153], [0.359, 4.674, 5.848], [7.022, 3.764, 11.402], [9.82, 3.483, 7.871], [7.642, 10.278, 12.686], [0.684, 6.24, 8.058], [7.214, 7.868, 11.711], [0.181, 1.954, 5.836], [3.672, 9.9, 8.14], [0.01, 7.221, 10.459], [10.15, 7.222, 5.859], [4.476, 3.887, 9.812], [7.643, 7.976, 5.937], [10.373, 6.011, 9.422], [6.54, 6.491, 7.735], [8.519, 3.264, 5.568], [4.785, 10.379, 10.496], [1.867, 7.597, 12.414], [5.299, 6.483, 8.747], [2.772, 0.63, 7.538], [1.742, 5.174, 14.735], [8.244, 9.151, 11.782], [7.267, 3.893, 7.79], [9.726, 9.904, 9.009], [0.522, 4.838, 13.785], [4.418, 3.445, 8.239], [9.18, 8.419, 6.364], [9.658, 9.838, 5.688], [4.358, 3.107, 6.669], [4.987, 6.878, 5.657], [2.139, 1.494, 8.766], [1.417, 3.694, 10.967], [1.559, 10.446, 6.696], [4.608, 6.908, 12.123], [0.732, 6.16, 6.428], [6.57, 6.749, 6.147], [5.355, 8.065, 9.205], [3.713, 6.039, 6.319], [9.44, 8.628, 7.983], [3.912, 6.239, 7.923], [5.608, 3.124, 10.702], [4.224, 9.179, 9.52], [1.286, 3.918, 12.546], [8.556, 4.02, 8.745], [9.779, 0.637, 7.932], [4.498, 1.398, 12.904], [10.351, 6.154, 12.979], [2.232, 6.563, 5.926], [0.69, 2.262, 10.647], [5.074, 5.388, 9.867], [9.754, 8.668, 12.366], [8.134, 3.353, 10.182], [0.268, 7.418, 12.071], [7.074, 5.351, 5.497], [8.817, 5.601, 9.068], [7.344, 3.146, 12.816], [9.993, 3.36, 6.259], [0.598, 4.757, 10.127], [2.481, 0.606, 11.352], [3.708, 4.437, 5.971], [0.61, 10.124, 9.836], [3.584, 1.677, 6.58], [9.745, 4.046, 14.356], [7.146, 3.866, 6.165], [3.026, 3.736, 10.552], [3.12, 8.358, 10.365], [8.584, 9.772, 10.182], [3.378, 7.982, 11.951], [5.812, 2.971, 5.935], [5.679, 3.388, 15.314], [0.752, 6.619, 24.45], [7.756, 6.618, 24.443], [4.256, 10.5, 22.973], [6.005, 2.664, 24.073], [7.755, 0.002, 22.974], [6.005, 4.135, 22.68], [9.507, 6.663, 22.488], [9.504, 2.664, 24.08], [7.762, 7.993, 20.453], [4.245, 9.619, 18.539], [6.683, 2.944, 19.282], [0.88, 9.336, 19.009], [6.006, 6.662, 22.488], [9.506, 4.135, 22.689], [7.657, 3.605, 14.972], [4.219, 0.155, 20.844], [6.037, 0.247, 18.762], [7.782, 9.371, 18.886], [7.756, 5.249, 22.97], [7.751, 3.812, 24.5], [9.381, 2.966, 19.009], [0.755, 5.251, 22.976], [7.861, 4.413, 18.671], [4.111, 2.61, 20.017], [5.592, 8.206, 19.132], [0.705, 4.13, 19.131], [2.546, 1.475, 20.367], [0.725, 5.418, 20.885], [0.902, 2.692, 20.562], [2.502, 1.415, 22.491], [2.504, 9.388, 22.689], [9.624, 1.466, 20.364], [0.729, 0.169, 20.806], [2.773, 8.253, 19.095], [0.753, 0.002, 22.976], [6.007, 1.412, 22.49], [6.11, 6.675, 20.302], [2.501, 6.666, 22.492], [2.252, 5.443, 18.767], [4.255, 5.25, 22.972], [0.776, 7.915, 20.58], [4.257, 6.616, 24.446], [8.198, 1.826, 15.403], [9.504, 9.386, 22.684], [4.256, 3.809, 24.499], [7.662, 8.791, 17.04], [6.006, 9.384, 22.683], [5.876, 1.494, 20.316], [7.771, 0.527, 20.816], [7.82, 5.406, 20.739], [0.754, 1.369, 24.451], [1.61, 2.977, 17.844], [9.538, 6.863, 20.342], [2.505, 2.664, 24.076], [9.5, 0.199, 18.825], [7.754, 9.06, 24.501], [0.752, 9.062, 24.501], [9.591, 8.189, 18.802], [2.474, 0.323, 18.741], [2.417, 6.665, 20.306], [2.504, 7.914, 24.077], [4.256, 9.059, 24.5], [0.755, 3.812, 24.503], [7.95, 4.627, 16.691], [7.755, 1.369, 24.45], [4.271, 5.885, 20.83], [4.254, 1.367, 24.445], [2.505, 4.136, 22.687], [9.504, 1.415, 22.494], [6.005, 7.912, 24.073], [9.504, 7.913, 24.074], [10.46, 1.381, 16.684], [4.549, 9.396, 16.678], [6.822, 5.358, 11.589], [6.41, 6.433, 13.977], [6.192, 5.617, 18.601], [9.655, 1.526, 12.906], [10.008, 7.248, 16.452], [4.137, 3.841, 17.821], [9.676, 5.554, 18.728], [0.741, 9.312, 17.058], [6.13, 0.361, 14.881], [6.701, 1.043, 8.934], [3.861, 9.335, 12.719], [4.039, 4.015, 13.606], [5.861, 7.166, 16.458]]}, "structure_after_r2SCAN": {"cell_angstrom": [10.5, 10.5, 30.0], "elements": "Si Si Si Si O Si O O O O O O O O Si O Si O O O O Si Si O Si O Si Si O Si O Si O O Si O O Si Si O Si O O O Si O Si O O O O O O O O Si O O O Si O O O O O O Si O O O Si O O O O Hf Hf Hf O O Hf O Hf O Hf O O Hf O O Hf Hf O O Hf Hf O O Hf Hf O O O O Hf O O Hf O Hf O O Hf O O O O O O O Hf O O O O Hf Hf O O O O O Hf Hf O O O O O O O O Hf Hf Ba O O O O Rb Ba Ba O O Ba Rb O Ba Ba", "tags": "101101010100101010011001100100000010100100011100110111110010110101011110122222222111122111122121111111221112212121212212111211212211122212122222111111111111111", "positions_angstrom": [[6.356, 6.656, 12.326], [0.029, 0.477, 6.488], [4.02, 0.293, 11.936], [1.503, 0.934, 10.157], [0.359, 4.674, 5.848], [7.062, 3.783, 11.347], [9.82, 3.483, 7.871], [7.676, 10.301, 12.652], [0.684, 6.24, 8.058], [7.244, 7.876, 11.672], [0.181, 1.954, 5.836], [3.672, 9.9, 8.14], [0.047, 7.24, 10.413], [10.15, 7.222, 5.859], [4.484, 3.886, 9.806], [7.643, 7.976, 5.937], [10.379, 5.998, 9.425], [6.54, 6.491, 7.735], [8.519, 3.264, 5.568], [4.806, 10.38, 10.477], [1.892, 7.629, 12.376], [5.299, 6.483, 8.747], [2.772, 0.63, 7.538], [1.842, 5.329, 14.606], [8.264, 9.159, 11.772], [7.267, 3.893, 7.79], [9.726, 9.904, 9.009], [0.634, 4.878, 13.702], [4.418, 3.445, 8.239], [9.18, 8.419, 6.364], [9.658, 9.838, 5.688], [4.358, 3.107, 6.669], [4.987, 6.878, 5.657], [2.139, 1.494, 8.766], [1.444, 3.676, 10.937], [1.559, 10.446, 6.696], [4.658, 6.925, 12.082], [0.732, 6.16, 6.428], [6.57, 6.749, 6.147], [5.368, 8.074, 9.173], [3.713, 6.039, 6.319], [9.44, 8.628, 7.983], [3.912, 6.239, 7.923], [5.646, 3.141, 10.661], [4.238, 9.181, 9.516], [1.403, 3.933, 12.502], [8.556, 4.02, 8.745], [9.779, 0.637, 7.932], [4.53, 1.45, 12.842], [10.388, 6.139, 12.871], [2.232, 6.563, 5.926], [0.698, 2.246, 10.645], [5.016, 5.406, 9.866], [9.777, 8.67, 12.334], [8.17, 3.317, 10.153], [0.302, 7.436, 12.026], [7.074, 5.351, 5.497], [8.817, 5.601, 9.068], [7.413, 3.203, 12.758], [9.993, 3.36, 6.259], [0.598, 4.736, 10.111], [2.507, 0.578, 11.329], [3.708, 4.437, 5.971], [0.623, 10.115, 9.81], [3.584, 1.677, 6.58], [9.911, 4.019, 14.245], [7.146, 3.866, 6.165], [3.031, 3.694, 10.491], [3.142, 8.347, 10.344], [8.59, 9.772, 10.165], [3.414, 7.99, 11.936], [5.812, 2.971, 5.935], [5.848, 3.431, 15.26], [1.122, 6.81, 24.082], [8.126, 6.809, 24.075], [4.625, 10.69, 22.604], [6.374, 2.855, 23.705], [8.125, 0.192, 22.606], [6.375, 4.326, 22.312], [9.877, 6.854, 22.119], [9.874, 2.855, 23.712], [8.136, 8.215, 20.133], [4.575, 9.846, 18.258], [7.027, 3.179, 18.973], [1.233, 9.542, 18.646], [6.376, 6.853, 22.119], [9.876, 4.326, 22.321], [7.812, 3.741, 14.874], [4.592, 0.33, 20.451], [6.375, 0.509, 18.346], [8.126, 9.602, 18.571], [8.125, 5.44, 22.602], [8.121, 4.003, 24.132], [9.73, 3.199, 18.669], [1.125, 5.442, 22.608], [8.214, 4.643, 18.393], [4.474, 2.802, 19.736], [5.984, 8.471, 18.821], [1.058, 4.362, 18.736], [2.898, 1.669, 20.03], [1.081, 5.621, 20.509], [1.283, 2.9, 20.147], [2.872, 1.606, 22.122], [2.874, 9.578, 22.321], [10.0, 1.675, 20.0], [1.094, 0.375, 20.441], [3.144, 8.474, 18.782], [1.123, 0.193, 22.608], [6.377, 1.603, 22.122], [6.472, 6.924, 19.984], [2.871, 6.857, 22.124], [2.593, 5.696, 18.403], [4.625, 5.441, 22.603], [1.127, 8.129, 20.207], [4.626, 6.807, 24.078], [8.4, 2.01, 15.38], [9.874, 9.577, 22.316], [4.626, 4.0, 24.13], [7.968, 9.034, 16.702], [6.376, 9.575, 22.315], [6.241, 1.689, 19.961], [8.134, 0.701, 20.41], [8.19, 5.621, 20.37], [1.124, 1.56, 24.083], [1.956, 3.247, 17.417], [9.902, 7.078, 19.993], [2.875, 2.854, 23.708], [9.883, 0.428, 18.455], [8.123, 9.251, 24.132], [1.122, 9.252, 24.133], [9.915, 8.429, 18.464], [2.806, 0.55, 18.372], [2.771, 6.875, 19.965], [2.874, 8.105, 23.709], [4.625, 9.25, 24.132], [1.125, 4.003, 24.135], [8.181, 4.94, 16.403], [8.125, 1.56, 24.081], [4.634, 6.087, 20.442], [4.624, 1.558, 24.077], [2.875, 4.327, 22.319], [9.874, 1.606, 22.125], [6.375, 8.103, 23.705], [9.874, 8.104, 23.705], [10.862, 1.596, 16.363], [4.804, 9.553, 16.39], [6.889, 5.388, 11.402], [6.492, 6.255, 13.844], [6.55, 5.87, 18.298], [9.701, 1.509, 12.924], [10.251, 7.474, 16.157], [4.55, 4.135, 17.658], [10.029, 5.79, 18.347], [1.09, 9.498, 16.695], [6.328, 0.56, 14.982], [6.728, 1.048, 9.014], [3.897, 9.342, 12.691], [4.135, 4.035, 13.652], [6.153, 7.367, 16.239]]}, "run_times": ["melt and quench of 2 cells with the learned potential PET-MAD, 64 runs (159 atoms): 1,761 to 6,635 s each on 4 vCPUs (AMD EPYC, Intel Xeon).", "r²SCAN relaxation, 123 runs (159 atoms): 126 to 4,817 s each on 16 vCPUs (AMD EPYC, Intel Xeon).", "HSE06 single point, 4 runs (159 atoms): 655 to 1,001 s each on 16 vCPUs (Intel Xeon)."]}